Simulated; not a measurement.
{"formula": "Cu7As", "space_group": "Fm-3m", "property": "relaxed structure and formation energy", "method": {"name": "r²SCAN", "program": "dft", "known_error": "On alloys and other crystals with few anions or none in our tests, it missed measured formation enthalpies by 0.05 eV per atom and volumes by 1.5% on average. Its competing phases and elements may have used any of our builds. Put on one zero, their energies agreed within 0.13 meV per atom in nine of ten, but about one magnetic run in fifty ended in another state."}, "notes": ["A learned potential took the relaxation's first steps, and DFT finished it. No distortion of lower symmetry was looked for, except any that an order of spins or orbitals brings, so the crystal may be unstable against one.", "The hull is built from a list of measured and predicted phases of these elements, in the same method. Most of those were relaxed by a learned potential and then loosely by DFT, which in a few left the potential's cell as it was.", "In our tests the cohesive energies of 22 transition metals missed by 0.4 eV per atom on average, and a compound carries its elements' errors in proportion.", "The states at the Fermi level are averaged over about 0.1 eV.", "A label such as Cu1 counts that element's sites, in the structure's order.", "The formation energy is relative to fcc Cu and black As (not its usual form)."], "structure": {"cell": {"a": 7.289}, "sites": [["Cu", "4a", 0, 0, 0], ["Cu", "24d", 0, 0.25, 0.25], ["As", "4b", 0.5, 0.5, 0.5]], "relaxed_in": "r²SCAN", "before_relaxation": {"source": "a calculated one from the Alexandria database", "space_group": "Fm-3m", "cell": {"a": 7.39}, "sites": [["Cu", "4a", 0, 0, 0], ["Cu", "24d", 0, 0.25, 0.25], ["As", "4b", 0.5, 0.5, 0.5]]}}, "values": {"formation_energy_eV_per_atom": 0.05, "energy_above_hull_meV_per_atom": 52, "cohesive_energy_eV_per_atom": 3.72, "band_gap_eV": 0.0, "states_at_fermi_level_per_eV_per_atom": 0.27, "unenhanced_sommerfeld_coefficient_mJ_per_K2_per_mol_of_atoms": 0.65, "density_g_per_cm3": 8.91, "volume_Å3_per_atom": 12.1, "magnetic_order": "none", "dimensions_of_bonding": 3, "is_polar": false, "nearest_neighbours_Å": {"Cu–As": 2.58, "Cu–Cu": 2.58}, "neighbours": {"Cu1": "12 Cu at 2.58 Å [cuboctahedron]", "Cu2": "10 Cu at 2.58 Å and 2 As at 2.58 Å", "As": "12 Cu at 2.58 Å [AsCu₁₂ cuboctahedron]"}, "lowest_mixture_of_other_formulas": [{"formula": "Cu", "share_of_atoms": 0.863}, {"formula": "CuAs10", "space_group": "P-1", "share_of_atoms": 0.138, "formation_energy_eV_per_atom": -0.011, "structure_is_by_analogy": true}], "energy_above_that_mixture_meV_per_atom": 52}, "measured": ["Measured on Cu7As (algodonite, orthorhombic): density 8.6 g/cm³."], "notes_on_the_results": {"notes": ["Another structure of this formula, one from OQMD in space group Pmmn, lies 10 meV per atom below the crystal. That structure has a formation energy of 0.041 eV per atom and 12.8 Å³ per atom, and is listed with 16 atoms in its primitive cell. On its own mesh of k-points, that structure's gap is zero in r²SCAN.", "No lower state came from starting with parallel spins.", "Its electrons could fill whole bands, but these overlap the next by at least 1.51 eV."]}, "run_times": {"relaxation_and_ground_state": ["The learned potential PET-MAD, first guess at the structure, which DFT may not use (8 atoms): 7 s on 4 vCPUs (AMD EPYC).", "r²SCAN single point, 5 runs (8 atoms): from 5 s (7×7×7 k-mesh, light settings) to 11 s (7×7×7 k-mesh, spin-polarised, light settings) on 4 vCPUs (Intel Xeon), summing to 39 s.", "r²SCAN relaxation (8 atoms, 7×7×7 k-mesh, 4 steps): 11 s on 4 vCPUs (Intel Xeon).", "r²SCAN single point with band energies (8 atoms, 8×8×8 k-mesh, bands at 96 k-points): 22 s on 4 vCPUs (Intel Xeon).", "Together these used 5.3 vCPU-minutes."]}}